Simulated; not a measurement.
{"formula": "SrZnSb2", "space_group": "Pnma", "property": "surface energy and work function", "of": {"face": "(4 1 0)", "termination": "ZnSb, with Sr at 0.11 Å beneath it as cut"}, "method": {"name": "r²SCAN+rVV10 on a slab", "program": "dft", "known_error": "In our r²SCAN tests, work functions were 0.2 eV too low on average and up to 0.7 (37 faces of 16 crystals), and five elements' mean surface energies within 21% of measurement; compounds' are untested."}, "notes": ["The surface stress is rough: in our test on one face of a metal, it went from 0.8 to 1.9 N/m with the mesh and the thickness.", "The cut breaks 9.4 Sr–Sb (3.41 to 3.47 Å), 9.4 Sr–Zn (3.75 to 3.77 Å), 3.1 Sb–Sb (2.92 to 3.32 Å), 3.1 Zn–Sb (2.74 Å) and 3.1 Zn–Zn (3.11 Å) bonds per nm², for the two new faces together.", "The slab is bare and stoichiometric. A learned potential (PET-OMat) chose its cut and starting positions, from which r²SCAN+rVV10 relaxed it. A reconstruction may have been missed, and no other thickness was tried.", "The values leave out spin–orbit coupling."], "caution": "Some of these results are doubtful; see the notes after them.", "values": {"surface_energy_J_per_m2": 0.54, "work_function_eV": 3.83, "tensile_surface_stress_averaged_over_directions_N_per_m": 0.6, "outer_atoms_move_out_from_slab_middle_A": {"Sb": 0.14, "Zn": -0.35}}, "structure": {"cell": {"a": 22.764, "b": 4.381, "c": 4.428}, "sites": [["Sr", "4c", 0.1162, 0.25, 0.2267], ["Zn", "4c", 0.2501, 0.25, 0.7261], ["Sb", "4c", 0.0013, 0.25, 0.7181], ["Sb", "4c", 0.3223, 0.25, 0.2265]], "relaxed_in": "r²SCAN+rVV10", "starting_structure": "a measured one from the Crystallography Open Database", "slab": {"atoms": 48, "thickness_A": 10.4, "surface_cell": {"a": 4.43, "b": 28.73, "gamma": 90.0}}}, "ground_state": {"method": "r²SCAN+rVV10", "program": "dft", "energy_above_hull_meV_per_atom": 0, "magnetic_order": "none"}, "notes_on_the_results": {"notes": ["Those differ slightly, which adds to the error of any difference between the runs, and can by itself fail a check.", "The remaining notes are on the crystal's structure and ground state.", "The ground state's bands, in r²SCAN+rVV10, touch or overlap only slightly, and that functional can close a real gap."]}, "run_times": {"this_property": ["The learned potential PET-OMat, first guess at the structure, which DFT may not use (16 atoms): 9 s on 4 vCPUs (AMD EPYC).", "The learned potential PET-OMat, screening and relaxations of candidate slabs, 3 runs (at most 112 atoms): from 56 s (1 face) to 9.9 min (15 faces) on 16 vCPUs (AMD EPYC), summing to 12 min.", "r²SCAN+rVV10 relaxation in a fixed cell, 3 runs (48 atoms, 18 k-points, cell with vacuum): from 2.0 min (6 steps) to 3.8 min (7 steps) on 16 vCPUs (Intel Xeon), summing to 8.7 min.", "r²SCAN+rVV10 single point, 5 runs: from 34 s (32 atoms, 243 k-points) to 2.5 min (48 atoms, 39 k-points, cell with vacuum) on 16 vCPUs, summing to 8.1 min.", "r²SCAN+rVV10 single point (16 atoms, 585 k-points): 2.4 min on 4 vCPUs (Intel Xeon Platinum 8375C).", "r²SCAN+rVV10 single point with band energies (48 atoms, 39 k-points, bands at 15 k-points, cell with vacuum): 3.6 min on 16 vCPUs (Intel Xeon).", "r²SCAN+rVV10 relaxation in a fixed cell (32 atoms, 36 k-points, cell with vacuum, 4 steps): 9.9 min on 16 vCPUs (Intel Xeon).", "r²SCAN+rVV10 single point (32 atoms, 81 k-points, cell with vacuum): 3.3 min on 16 vCPUs (AMD EPYC).", "Together these used 12 vCPU-hours.", "These runs were for 4 cuts of its faces together."]}}